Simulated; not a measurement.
{"formula": "Cu2CdSnS4", "space_group": "I-42m", "property": "lattice thermal conductivity", "of": {"temperature_K": 600}, "method": {"name": "the phonons' Boltzmann equation with three-phonon, four-phonon and isotope scattering, and wave-like tunnelling between branches, on forces from r²SCAN", "program": "The DFT code, phono3py 4.13 and FourPhonon 1.3, with our own scripts for the force constants", "known_error": "In our tests near 300 K, some in PBEsol, crystals that were too anharmonic for this method or had imaginary modes came out at 0.3 to 4 times the measured value."}, "notes": ["The crystal is taken as perfectly ordered, and any mixing of its elements on one kind of site, as in a solid solution, would usually lower the conductivity, and greatly if their masses differ widely.", "Wavevectors q are in the reciprocal axes of the conventional cell.", "The values leave out spin–orbit coupling.", "The remaining notes are on the crystal's structure and ground state.", "The ground state's two gaps alone don't show whether spin–orbit coupling has inverted the bands.", "r²SCAN puts Cu's and Ag's filled d levels too high, so such a compound's gap is typically 0.6 to 1.1 eV too narrow, and can close."], "caution": "Some of these results are doubtful; see the notes after them.", "structure": {"cell": {"a": 5.583, "c": 10.879}, "sites": [["Cu", "4d", 0, 0.5, 0.25], ["Cd", "2a", 0, 0, 0], ["Sn", "2b", 0, 0, 0.5], ["S", "8i", 0.2415, 0.2415, 0.3603]], "relaxed_in": "r²SCAN", "starting_structure": "a calculated one from the Materials Project"}, "values": {"conductivity_W_per_m_K": null}, "ground_state": {"method": "r²SCAN", "program": "dft", "energy_above_hull_meV_per_atom": 6, "magnetic_order": "none"}, "notes_on_the_results": {"notes": ["The conductivity isn't settled at 600 K, since in displacements as large as thermal motion's the cubic forces are 31.6% of the harmonic ones, and we trust this perturbation theory only up to 30%. The fitted force constants give no imaginary phonon.", "The solution itself came to 2.51 W/(m K), as a mean over directions. That and the figures below may be far off, and count as no values. In our tests, crystals that were too anharmonic mostly came out at 0.4 to 0.9 times their measured conductivities, but CuI at 4 times. The force constants were fitted to the forces in 140 randomly displaced supercells, without the long-range forces of Born charges, for which the crystal's gap in r²SCAN is too narrow.", "By direction, the solution came to 2.68 W/(m K) in the plane of a and b, and 2.15 along c.", "The heat capacity is 1.91 MJ/(m³ K). In displacements as large as classical thermal motion's, the cubic forces are 32% of the harmonic ones. The strongest bonds set that figure, which says little of a loosely held atom. Over all the modes, most of which carry little heat, the phonons' widths are on average 5.6% of their frequencies, and would be 2.9% without four-phonon scattering. Four-phonon collisions make 37% of the scattering of those that carry the heat.", "Half of the heat is carried by phonons below 34 cm⁻¹, and nine tenths below 78, in a spectrum that reaches 356 and whose widest gap runs from 146 to 225. Half is carried by free paths of over 55 nm, in modes that hold 0.54% of the heat capacity. Half is carried by phonons that are faster than 2.2 km/s, and half by those that live longer than 22 ps. These medians follow whichever modes still carry the heat, so more scattering can raise them.", "By frequency, 18% of the heat is carried below 20 cm⁻¹, and from there, in steps of 10 cm⁻¹, the shares are 23, 26, 13, 6, 2, 2, 2 and 3%, with 5% above 100. By branch, counted from the lowest at each wavevector, the first 6 carry 35, 33, 19, 1, 1 and 2%, and the other 18 together 10%.", "These are the 8 modes with the largest shares of the heat on this mesh of 1,210 wavevectors, each with its number of equivalent wavevectors, its frequency, speed and lifetime, and their joint share: branch 3 at q = (1/11, 0, 0), ×4, 24 cm⁻¹, 4.3 km/s, 52 ps, 5.9%; branch 2 at q = (1/11, 0, 0), ×4, 16 cm⁻¹, 2.8 km/s, 96 ps, 4.4%; branch 3 at q = (0, 0, 1/5), ×2, 26 cm⁻¹, 4.2 km/s, 56 ps, 3.5%; branch 3 at q = (1/11, 0, 1/5), ×8, 38 cm⁻¹, 4.3 km/s, 17 ps, 3.5%; branch 1 at q = (1/11, 0, 1/5), ×8, 15 cm⁻¹, 1.8 km/s, 96 ps, 3.3%; branch 2 at q = (1/11, 0, 1/5), ×8, 22 cm⁻¹, 2.6 km/s, 39 ps, 3.0%; branch 1 at q = (1/11, 0, 0), ×4, 14 cm⁻¹, 2.5 km/s, 74 ps, 2.9%; branch 3 at q = (1/11, 1/11, 0), ×4, 38 cm⁻¹, 4.7 km/s, 22 ps, 2.5%. The modes nearest Γ also stand for the longer waves that the mesh misses, so their shares, and those of the lowest frequencies, depend on the mesh. The four-phonon rates are sampled at random, so the lifetime and share of a mode that is scattered mostly that way can be far off.", "It would be 63% higher without four-phonon scattering, the same with one isotope of each element, and the same by relaxation times. Tunnelling between modes gives 6% of it, or 0.16 W/(m K), which is left out of the shares of the heat above. Tunnelling isn't calculated again for any figure in grains, with one isotope or without four-phonon scattering. Our own correction for the longest sound waves, which phono3py's mesh samples poorly, gives 14% of the conductivity. In grains of 100 nm, whose walls scatter every phonon, it is 1.60 W/(m K), or 64% as much.", "At 600 K its phonons are strongly damped. Heat then also shifts their frequencies, which is left out, and can change the value by a third or more.", "A separate calculation of its harmonic spectrum, by frozen waves, found no imaginary mode at its own wavevectors."]}, "run_times": {"this_property": ["Drawing of randomly displaced supercells: 1 s on 4 vCPUs (AMD EPYC).", "r²SCAN single point, 44 runs: from 13 s (24 atoms, 32 k-points) to 37 s (40 atoms, 12 k-points) on 16 vCPUs, summing to 14 min.", "r²SCAN single point, 100 runs: from 19 s (24 atoms, 12 k-points) to 87 s (32 atoms, 12 k-points) on 4 vCPUs, summing to 68 min.", "phono3py and FourPhonon, phonon Boltzmann transport with three-phonon scattering and randomly sampled four-phonon processes, after a fit of force constants to given forces (8 atoms, 1,210 three-phonon q-points): 2.4 min on 16 vCPUs (AMD EPYC).", "Together these used 9.0 vCPU-hours."]}}